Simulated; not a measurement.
{"formula": "FeIrPd", "space_group": "P4/nmm", "property": "relaxed structure and formation energy", "method": {"name": "r²SCAN", "program": "dft", "known_error": "On magnetic metals in our tests, it missed measured formation enthalpies by 0.08 eV per atom and volumes by 2% on average. Its competing phases and elements may have used any of our builds. Put on one zero, their energies agreed within 0.13 meV per atom in nine of ten, but about one magnetic run in fifty ended in another state."}, "notes": ["A learned potential took the relaxation's first steps, and DFT finished it. No distortion of lower symmetry was looked for, except any that an order of spins or orbitals brings, so the crystal may be unstable against one.", "The values with spin–orbit coupling rest on a further run, with no atom moved and the spins started along c. All the others leave it out.", "The hull is built from a list of measured and predicted phases of these elements, in the same method. Most of those were relaxed by a learned potential and then loosely by DFT, which in a few left the potential's cell as it was.", "In our tests the cohesive energies of 22 transition metals missed by 0.4 eV per atom on average, and a compound carries its elements' errors in proportion.", "The states at the Fermi level are averaged over about 0.1 eV.", "The formation energy is relative to ferromagnetic bcc Fe, fcc Ir and fcc Pd (ferromagnetic in r²SCAN, unlike the real metal; the moments lower that metal by about 10 meV per Pd atom).", "Our list of phases has no other structure of this formula, so none was compared.", "r²SCAN puts the magnetic metals Cr, Fe and Co too low in energy beside many of their compounds, so one that has been made can seem unstable, most of all where that element is among its competing phases. In our tests, the formation energies of CoSb, Co₂P, Zr₂Co, HfCo₂, FeGe, FeSi and Cr₃Si lay about 0.1 to 0.2 eV per atom above measured ones, but those of Pt's alloys with Cr or Fe (CrPt₃, FePt, FePt₃ and Fe₃Pt) lay about as far below.", "r²SCAN can give a metal moments that are too large, or that the real one lacks, and can choose the wrong order."], "caution": "Some of these results are doubtful; see the notes after them.", "values": {"formation_energy_eV_per_atom": -0.105, "energy_above_hull_meV_per_atom": 61, "cohesive_energy_eV_per_atom": 5.4, "band_gap_eV": 0.0, "states_at_fermi_level_per_eV_per_atom": 0.75, "unenhanced_sommerfeld_coefficient_mJ_per_K2_per_mol_of_atoms": 1.76, "density_g_per_cm3": 14.14, "volume_Å3_per_atom": 13.87, "magnetic_order": "antiferromagnetic", "kind_of_order_is_decided_in_this_method": true, "net_moment_μB_per_formula_unit": 0.0, "formation_energy_with_spin_orbit_eV_per_atom": -0.105, "band_gap_with_spin_orbit_eV": 0.0, "states_at_fermi_level_with_spin_orbit_per_eV_per_atom": 0.73, "dimensions_of_bonding": 3, "is_polar": false, "nearest_neighbours_Å": {"Fe–Ir": 2.59, "Fe–Pd": 2.64}, "neighbours": {"Fe": "4 Ir at 2.59 Å, 4 Pd at 2.64 Å and 4 Fe at 2.76 Å [cuboctahedron]", "Ir": "4 Fe at 2.59 Å and 8 Ir (4 at 2.75 and 4 at 2.76 Å) [cuboctahedron]", "Pd": "4 Fe at 2.64 Å and 8 Pd (4 at 2.76 and 4 at 2.83 Å) [cuboctahedron]"}, "shortest_distances_of_other_pairs_Å": {"Ir–Pd": 3.48}, "lowest_mixture_of_other_formulas": [{"formula": "FeIr", "space_group": "Pm-3m", "share_of_atoms": 0.444, "formation_energy_eV_per_atom": -0.2, "structure_is_by_analogy": true}, {"formula": "Fe2Pd7", "space_group": "Fmmm", "share_of_atoms": 0.429, "formation_energy_eV_per_atom": -0.157, "structure_is_by_analogy": true}, {"formula": "FeIr7", "space_group": "Fm-3m", "share_of_atoms": 0.127, "formation_energy_eV_per_atom": -0.071, "structure_is_from": "Alexandria"}], "energy_above_that_mixture_meV_per_atom": 61}, "structure": {"origin_choice": 2, "cell": {"a": 2.757, "c": 10.949}, "sites": [["Fe", "2c", 0.25, 0.25, 0.2444], ["Ir", "2c", 0.25, 0.25, 0.9115], ["Pd", "2c", 0.25, 0.25, 0.5934]], "relaxed_in": "r²SCAN", "before_relaxation": {"source": "a calculated one from the Alexandria database", "space_group": "P4/nmm", "origin_choice": 2, "cell": {"a": 2.736, "c": 11.245}, "sites": [["Fe", "2c", 0.25, 0.25, 0.2442], ["Ir", "2c", 0.25, 0.25, 0.9141], ["Pd", "2c", 0.25, 0.25, 0.593]]}}, "notes_on_the_results": {"notes": ["Against the structure on which the magnetic orders were first compared, the lowest one's relaxation strains the crystal by up to 2.4% and shifts atoms by up to 0.05 Å."]}, "run_times": {"relaxation_and_ground_state": ["The learned potential PET-OMat, first guess at the structure, which DFT may not use (6 atoms): 9 s on 4 vCPUs (AMD EPYC).", "r²SCAN single point, 12 runs: from 7 s (6 atoms, 392 k-points, light settings) to 22 s (12 atoms, 196 k-points, spin-polarised, light settings) on 4 vCPUs (AMD EPYC), summing to 3.0 min.", "r²SCAN single point, 4 runs (spin-polarised): from 12 s (12 atoms, 200 k-points, light settings) to 23 s (12 atoms, 486 k-points) on 16 vCPUs (AMD EPYC), summing to 80 s.", "r²SCAN relaxation, 2 runs (spin-polarised): 11 s (6 atoms, 484 k-points, 5 steps) and 25 s (12 atoms, 256 k-points, 7 steps) on 16 vCPUs (AMD EPYC).", "r²SCAN single point with band energies (12 atoms, 486 k-points, bands at 219 k-points, spin-polarised): 31 s on 16 vCPUs (AMD EPYC).", "r²SCAN single point with density of states (12 atoms, 120 k-points, 960-point k-mesh for the density of states, spin-polarised): 20 s on 16 vCPUs (AMD EPYC).", "r²SCAN+SOC single point with density of states (12 atoms, 120 k-points, 960-point k-mesh for the density of states): 64 s on 16 vCPUs (AMD EPYC).", "Together these used 74 vCPU-minutes."]}}